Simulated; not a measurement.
{"formula": "ZrPt8Al2", "space_group": "Immm", "property": "plasma frequency and Fermi velocity", "method": {"name": "r²SCAN", "program": "The DFT code and BoltzTraP2 26.3.1", "known_error": "In our tests on 28 metals, its plasma frequencies missed the measured ones by 13% in the median and were mostly too high, most of all in the magnets Fe and FeSn, at 1.7 and 2.6 times the measured."}, "notes": ["BoltzTraP2 interpolated the bands from 1513 irreducible k-points. The sums over the Fermi surface are at 300 K, without spin–orbit coupling. The plasma frequency is Drude's, unscreened. All electrons are taken to have one mean free path λ, which isn't calculated. Correlations that make electrons heavier are left out."], "values": {"plasma_frequency_eV": 3.84, "rms_fermi_velocity_1e5_m_per_s": 4.08, "resistivity_times_mean_free_path_1e-16_ohm_m2": 15.5, "lowest_plasma_frequency_eV": 3.34, "highest_plasma_frequency_eV": 4.2, "resistivity_times_mean_free_path_along_best_axis_1e-16_ohm_m2": 14.1, "resistivity_times_mean_free_path_along_worst_axis_1e-16_ohm_m2": 17.7}, "structure": {"cell": {"a": 4, "b": 7.055, "c": 12.29}, "sites": [["Zr", "2a", 0, 0, 0], ["Pt", "4h", 0, 0.2016, 0.5], ["Pt", "4j", 0.5, 0, 0.1501], ["Pt", "8l", 0, 0.2802, 0.1652], ["Al", "4i", 0, 0, 0.3179]], "relaxed_in": "r²SCAN", "starting_structure": "a calculated one from the Alexandria database"}, "ground_state": {"method": "r²SCAN", "program": "dft", "energy_above_hull_meV_per_atom": 84, "magnetic_order": "none"}, "notes_on_the_results": {"notes": ["The plasma frequency is 4.20 eV along b, 3.91 along a and 3.34 along c, with a root mean square of 3.84. On their own k-mesh, these sums have 0.53 states per eV and atom at the Fermi level.", "The resistivity times λ is 14.1 × 10⁻¹⁶ Ω m² along b, 15.2 along a and 17.7 along c, with a harmonic mean of 15.5."]}, "run_times": {"this_property": ["r²SCAN single point with band energies, 8 runs (11 atoms, 240 k-points): from 10 s (bands at 93 k-points) to 23 s (bands at 320 k-points) on 16 vCPUs, summing to 2.1 min.", "BoltzTraP2, band interpolation and Boltzmann transport, 4 runs (11 atoms, 6 bands): from 4 s (93 irreducible k-points) to 12 s (1,513 irreducible k-points) on 4 vCPUs (AMD EPYC), summing to 26 s.", "Together these used 36 vCPU-minutes."]}}